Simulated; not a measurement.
{"material": "amorphous SiO₂/largely crystalline HfO₂ with an oxide layer of 50% Ba and 50% Ta", "family": "dipole layers between amorphous silica and largely crystalline hafnia", "design": {"dopant": "Ta", "codopant": "Ba", "share": 50}, "added_cations_1e14_per_cm2": {"Ba": 3.63, "Ta": 3.63}, "method": "Learned potentials made this structure. NEP89 quenched the two films, and PET-MAD relaxed them, and then, with every mass set to 25 u, melted the middle of the stack at 5000 K, held it at 3200 K for 4.5 ps, cooled it to 1400 K in 9 ps and then to 100 K, and relaxed it. r²SCAN at 500 eV (PAW, Γ point, dipole correction) then relaxed it for up to 12 steps, towards 0.12 eV/Å. Atoms tagged 0 stayed where the potentials put them, and those tagged 2 moved as one body. The undoped stacks' and crystalline oxides' values were calculated beforehand in the DFT code, with the same PAW files. A threshold shift is the vacuum step of a blank, which is the same stack with a layer of HfO₂, less this stack's.", "check_against_measurements": "This method missed its check: for six elements, differences between mean shifts were 0.32 V off, where 0.25 was allowed and predicting no change gives 0.44. That supports a large change's direction, and not its size. The other quantities are unchecked. No measured shift was compared for Ba.", "limits": "There is no silicon channel, gate metal or fixed charge, and the layer was put at the interface by hand. The potentials have no explicit long-range electrostatics. PET-MAD's energies favour large dipoles more than r²SCAN's do, so it probably exaggerates differences between layers. The slab's free faces can set its gap. The melt's height is fixed by an assumed volume for each oxide, which the added thickness mostly repeats.", "note": "This is one small glass. Its step scatters from glass to glass by 0.6 to 1.2 V, depending on the layer, so only the mean of many is a prediction. A state's shares are as the DFT code divides it among the atoms, and another division would give other shares.", "zero_of_the_shifts": "The blank only adds HfO₂ to HfO₂, which should shift nothing, yet its vacuum step lies 0.26 ± 0.05 V from that of the stack with no layer, for an unknown cause. So the zero of these shifts is unsure by about that much, and those from the blank were mostly more negative than the measured ones.", "threshold_shift_of_all_cells_V": {"mean": -0.731, "standard_error": 0.082, "cells": 128, "mean_from_the_stack_with_no_layer": -0.466}, "r2SCAN": {"vacuum_step_hafnia_less_silica_eV": -0.853, "slab_gap_eV": 3.107, "highest_filled_state_shares": {"O": 0.93, "Si": 0.04, "Hf": 0.0, "Ta": 0.0, "Ba": 0.04}, "lowest_empty_state_shares": {"O": 0.36, "Si": 0.01, "Hf": 0.06, "Ta": 0.56, "Ba": 0.01}, "threshold_shift_V": -0.53, "largest_force_left_eV_per_angstrom": 0.071, "dopants": {"Ba": {"effective_coordination_number": 5.19, "oxygen_bond_angstrom": 2.7, "share_of_its_oxygens_on_Si": 0.62, "share_of_its_oxygens_on_Hf": 0.38}, "Ta": {"effective_coordination_number": 4.63, "oxygen_bond_angstrom": 1.923, "share_of_its_oxygens_on_Si": 0.25, "share_of_its_oxygens_on_Hf": 0.56}}, "Si_O_Si_bridges": 42, "oxygens_on_one_Si": 12, "O_O_bonds": 0}, "structure_from_the_learned_potentials": {"cell_angstrom": [10.5, 10.5, 30.0], "elements": "O O O O O O O O Si O Si O O O Si O Si O O Si O Si O O Si Si Si O O O Si O O O Si O Si O O O Si O O O O O O O O Si Si Si Si O Si O O O O Si O O Si O Si O Si O O O Si Si Hf O O Hf Hf O O O O Hf O O O O O Hf O Hf O O O O Hf O O Hf O Hf O Hf O O O O O O Hf O O O O Hf Hf Hf O Hf O O Hf O O O Hf O Hf O O O Hf Hf O O Hf O Hf O O O Hf O Hf O Ta O Ba O O O Ba O O Ta O O O O Ta O O Ba Ba Ta O O", "tags": "0010101011011011001010000001111001010101011010001010001011110011101010112121222212122121111211212112121222112222121121221121221221221121111212111111111111111111111111", "positions_angstrom": [[5.346, 7.885, 5.643], [6.791, 5.822, 6.044], [9.626, 9.624, 9.627], [0.037, 2.566, 6.859], [5.056, 5.648, 11.35], [3.437, 4.273, 8.278], [7.469, 6.461, 12.005], [1.665, 0.792, 5.891], [3.114, 9.247, 11.186], [8.12, 1.082, 10.791], [1.586, 2.216, 6.653], [7.196, 5.091, 9.897], [1.473, 9.379, 10.963], [2.336, 8.826, 7.389], [8.773, 0.568, 9.385], [1.577, 3.369, 9.944], [7.77, 0.373, 6.492], [4.191, 5.452, 6.019], [3.096, 2.729, 12.556], [1.474, 7.513, 7.866], [0.305, 9.022, 13.931], [8.383, 5.905, 6.313], [7.542, 0.557, 8.087], [5.347, 9.317, 7.839], [9.937, 8.491, 6.103], [5.214, 8.133, 8.954], [2.143, 9.734, 6.028], [9.494, 6.002, 13.409], [5.221, 7.784, 14.391], [3.919, 8.585, 9.903], [0.018, 2.925, 10.128], [5.153, 6.782, 8.039], [8.458, 3.424, 8.178], [5.568, 1.876, 12.208], [2.932, 2.97, 9.093], [3.517, 0.257, 11.568], [5.375, 6.476, 6.442], [9.344, 0.524, 13.047], [8.534, 5.994, 7.938], [3.362, 8.254, 12.459], [9.028, 3.075, 6.68], [10.291, 2.408, 11.643], [9.802, 4.416, 9.977], [8.937, 9.77, 6.192], [9.9, 7.58, 11.297], [9.098, 7.178, 5.566], [3.725, 9.862, 5.587], [1.899, 6.135, 7.086], [10.014, 1.664, 9.203], [8.52, 4.809, 9.048], [5.866, 7.562, 15.865], [2.922, 4.879, 6.847], [5.168, 9.394, 6.211], [10.449, 7.977, 7.557], [9.311, 9.647, 13.872], [0.84, 8.941, 5.324], [6.365, 7.7, 10.01], [0.576, 3.74, 14.83], [3.915, 0.788, 16.882], [3.607, 7.768, 14.028], [6.382, 10.398, 5.778], [2.355, 1.893, 8.039], [0.23, 8.562, 10.29], [4.027, 2.405, 10.082], [8.808, 1.789, 12.146], [8.192, 1.866, 5.984], [4.108, 1.819, 11.653], [2.261, 3.598, 6.055], [1.217, 7.429, 9.476], [8.988, 4.465, 5.828], [8.827, 7.17, 12.464], [6.415, 6.229, 10.785], [3.977, 2.449, 24.251], [9.242, 0.531, 17.96], [2.688, 4.202, 24.621], [5.434, 7.752, 19.173], [1.311, 4.2, 23.151], [0.189, 9.451, 22.855], [7.969, 5.944, 22.66], [7.963, 9.446, 22.66], [7.212, 8.36, 16.129], [3.973, 9.449, 24.252], [8.349, 8.516, 13.233], [5.442, 5.95, 22.853], [5.127, 7.699, 24.672], [9.722, 6.27, 19.741], [2.715, 9.449, 22.668], [0.5, 8.607, 15.937], [1.829, 7.772, 17.312], [0.487, 7.74, 18.966], [6.718, 0.65, 21.018], [7.933, 7.698, 24.613], [8.953, 3.888, 20.013], [1.408, 4.228, 21.071], [1.31, 7.702, 23.153], [9.147, 1.064, 20.536], [2.682, 0.699, 24.623], [2.901, 9.354, 20.576], [1.66, 7.736, 20.854], [3.979, 5.949, 24.249], [4.324, 6.148, 18.879], [6.562, 4.2, 23.146], [6.736, 4.223, 21.094], [10.374, 7.702, 24.676], [5.129, 4.199, 24.674], [2.685, 7.702, 24.624], [3.927, 4.175, 20.818], [8.411, 4.401, 16.271], [9.222, 9.449, 24.244], [2.719, 5.953, 22.668], [0.191, 2.451, 22.855], [5.438, 9.451, 22.856], [1.006, 2.505, 19.084], [9.224, 2.45, 24.245], [7.571, 2.449, 20.491], [0.194, 0.599, 19.325], [5.125, 0.7, 24.676], [2.948, 2.58, 20.298], [7.932, 0.702, 24.609], [10.372, 0.7, 24.673], [3.108, 9.438, 17.136], [5.463, 3.443, 16.505], [7.935, 4.202, 24.622], [7.008, 7.657, 20.875], [6.555, 0.701, 23.144], [7.966, 2.458, 22.661], [8.05, 9.634, 20.559], [0.194, 5.952, 22.86], [10.376, 4.198, 24.675], [1.811, 0.703, 20.954], [1.308, 0.7, 23.151], [9.223, 5.948, 24.247], [6.717, 3.005, 18.622], [2.898, 8.779, 15.091], [6.558, 7.701, 23.143], [4.248, 7.703, 20.877], [3.136, 5.942, 20.498], [6.069, 5.93, 16.106], [7.183, 9.11, 18.788], [2.717, 2.447, 22.669], [7.921, 5.774, 20.499], [5.439, 2.451, 22.855], [0.31, 4.37, 19.527], [9.905, 9.173, 20.066], [4.905, 1.978, 17.906], [1.668, 9.641, 18.944], [3.017, 5.399, 16.657], [3.081, 6.255, 14.136], [0.204, 6.312, 15.867], [8.146, 2.917, 13.015], [5.941, 3.93, 13.402], [4.8, 8.021, 17.018], [6.581, 0.685, 17.114], [9.822, 5.005, 15.005], [1.627, 5.786, 18.959], [9.747, 8.398, 17.502], [3.5, 3.19, 18.283], [6.977, 5.875, 18.681], [6.807, 4.533, 17.281], [9.063, 9.979, 15.439], [1.354, 10.304, 16.421], [1.538, 1.255, 14.018], [2.577, 5.335, 11.803], [7.921, 9.94, 17.122], [4.177, 9.337, 18.994], [4.48, 1.408, 19.703]]}, "structure_after_r2SCAN": {"cell_angstrom": [10.5, 10.5, 30.0], "elements": "O O O O O O O O Si O Si O O O Si O Si O O Si O Si O O Si Si Si O O O Si O O O Si O Si O O O Si O O O O O O O O Si Si Si Si O Si O O O O Si O O Si O Si O Si O O O Si Si Hf O O Hf Hf O O O O Hf O O O O O Hf O Hf O O O O Hf O O Hf O Hf O Hf O O O O O O Hf O O O O Hf Hf Hf O Hf O O Hf O O O Hf O Hf O O O Hf Hf O O Hf O Hf O O O Hf O Hf O Ta O Ba O O O Ba O O Ta O O O O Ta O O Ba Ba Ta O O", "tags": "0010101011011011001010000001111001010101011010001010001011110011101010112121222212122121111211212112121222112222121121221121221221221121111212111111111111111111111111", "positions_angstrom": [[5.346, 7.885, 5.643], [6.791, 5.822, 6.044], [9.657, 9.663, 9.572], [0.037, 2.566, 6.859], [5.09, 5.658, 11.366], [3.437, 4.273, 8.278], [7.519, 6.481, 11.989], [1.665, 0.792, 5.891], [3.14, 9.291, 11.136], [8.137, 1.129, 10.744], [1.586, 2.216, 6.653], [7.207, 5.09, 9.907], [1.5, 9.415, 10.918], [2.336, 8.826, 7.389], [8.794, 0.596, 9.355], [1.598, 3.38, 9.952], [7.77, 0.373, 6.492], [4.191, 5.452, 6.019], [3.238, 2.789, 12.522], [1.474, 7.513, 7.866], [0.489, 8.985, 13.781], [8.383, 5.905, 6.313], [7.542, 0.557, 8.087], [5.347, 9.317, 7.839], [9.937, 8.491, 6.103], [5.214, 8.133, 8.954], [2.143, 9.734, 6.028], [9.644, 5.994, 13.28], [5.468, 7.927, 14.212], [3.914, 8.616, 9.85], [0.034, 2.951, 10.109], [5.153, 6.782, 8.039], [8.458, 3.424, 8.178], [5.662, 1.832, 12.12], [2.932, 2.97, 9.093], [3.52, 0.302, 11.536], [5.375, 6.476, 6.442], [9.49, 0.427, 12.833], [8.534, 5.994, 7.938], [3.458, 8.286, 12.37], [9.028, 3.075, 6.68], [10.31, 2.45, 11.621], [9.824, 4.438, 9.946], [8.937, 9.77, 6.192], [9.897, 7.626, 11.216], [9.098, 7.178, 5.566], [3.725, 9.862, 5.587], [1.899, 6.135, 7.086], [10.04, 1.688, 9.182], [8.52, 4.809, 9.048], [6.143, 7.722, 15.677], [2.922, 4.879, 6.847], [5.168, 9.394, 6.211], [10.449, 7.977, 7.557], [9.503, 9.624, 13.757], [0.84, 8.941, 5.324], [6.37, 7.705, 10.004], [0.825, 3.841, 14.637], [4.221, 0.948, 16.682], [3.845, 7.841, 13.908], [6.382, 10.398, 5.778], [2.355, 1.893, 8.039], [0.256, 8.605, 10.246], [4.062, 2.399, 10.035], [8.858, 1.756, 12.111], [8.192, 1.866, 5.984], [4.191, 1.834, 11.6], [2.261, 3.598, 6.055], [1.236, 7.444, 9.469], [8.988, 4.465, 5.828], [8.897, 7.166, 12.413], [6.439, 6.242, 10.791], [4.355, 2.659, 24.071], [9.564, 0.692, 17.775], [3.066, 4.412, 24.441], [5.766, 7.93, 19.008], [1.69, 4.411, 22.971], [0.568, 9.662, 22.674], [8.347, 6.155, 22.48], [8.342, 9.656, 22.48], [7.46, 8.568, 15.957], [4.352, 9.659, 24.072], [8.481, 8.473, 13.269], [5.821, 6.16, 22.673], [5.506, 7.91, 24.492], [10.079, 6.46, 19.614], [3.094, 9.66, 22.488], [0.787, 8.7, 15.797], [2.126, 7.929, 17.182], [0.812, 7.927, 18.833], [7.067, 0.858, 20.835], [8.312, 7.908, 24.432], [9.272, 4.096, 19.781], [1.748, 4.425, 20.893], [1.689, 7.912, 22.973], [9.486, 1.272, 20.344], [3.061, 0.91, 24.442], [3.253, 9.57, 20.384], [2.016, 7.949, 20.683], [4.358, 6.159, 24.069], [4.679, 6.306, 18.72], [6.941, 4.411, 22.966], [7.098, 4.433, 20.919], [10.752, 7.912, 24.496], [5.508, 4.41, 24.493], [3.064, 7.912, 24.444], [4.263, 4.361, 20.63], [8.725, 4.509, 16.223], [9.6, 9.659, 24.064], [3.097, 6.163, 22.487], [0.57, 2.662, 22.675], [5.816, 9.662, 22.676], [1.324, 2.692, 18.909], [9.602, 2.661, 24.064], [7.916, 2.658, 20.31], [0.524, 0.79, 19.132], [5.504, 0.911, 24.495], [3.279, 2.767, 20.117], [8.31, 0.912, 24.429], [10.75, 0.911, 24.493], [3.409, 9.595, 16.958], [5.729, 3.633, 16.359], [8.313, 4.413, 24.442], [7.354, 7.861, 20.706], [6.933, 0.912, 22.963], [8.344, 2.669, 22.48], [8.397, 9.846, 20.386], [0.573, 6.163, 22.68], [10.755, 4.409, 24.495], [2.151, 0.904, 20.778], [1.687, 0.911, 22.971], [9.602, 6.159, 24.066], [6.99, 3.193, 18.47], [3.135, 8.86, 14.956], [6.936, 7.911, 22.963], [4.598, 7.904, 20.695], [3.472, 6.126, 20.329], [6.416, 6.102, 15.92], [7.508, 9.304, 18.628], [3.096, 2.658, 22.489], [8.268, 5.983, 20.325], [5.818, 2.662, 22.675], [0.644, 4.556, 19.353], [10.26, 9.389, 19.91], [5.207, 2.134, 17.719], [2.014, 9.844, 18.757], [3.331, 5.548, 16.557], [3.368, 6.316, 14.067], [0.487, 6.41, 15.707], [8.21, 2.8, 13.084], [6.017, 3.876, 13.384], [5.073, 8.143, 16.836], [6.889, 0.881, 16.953], [10.073, 5.089, 14.9], [1.966, 5.97, 18.807], [10.041, 8.523, 17.365], [3.79, 3.337, 18.116], [7.303, 6.082, 18.521], [7.092, 4.722, 17.15], [9.367, 10.119, 15.294], [1.63, 10.425, 16.234], [1.613, 1.327, 13.901], [2.625, 5.348, 11.839], [8.213, 10.117, 16.962], [4.51, 9.51, 18.792], [4.794, 1.563, 19.523]]}, "run_times": ["melt and quench of 2 cells with the learned potential PET-MAD, 64 runs (166 atoms): 1,967 to 9,373 s each on 4 vCPUs (AMD EPYC, Intel Xeon).", "r²SCAN relaxation, 128 runs (166 atoms): 128 to 1,095 s each on 16 vCPUs (AMD EPYC, Intel Xeon).", "HSE06 single point, 4 runs (166 atoms): 546 to 1,048 s each on 16 vCPUs (AMD EPYC, Intel Xeon)."]}